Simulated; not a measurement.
{"formula": "W18O49", "space_group": "P2/m", "property": "magnetic moments under pressure", "method": {"name": "r²SCAN+U (U = 3 eV on W), from cells of slightly less and more volume with the shape and atoms relaxed, at 0 K", "program": "dft", "known_error": "In our tests of r²SCAN on three strongly magnetic metals, the net moment's fall with pressure was within 12% of the measured one in two of them, but three times too small in YFe₂, and in 29 crystals whose d ln m/d ln V was 1 or more, another meta-GGA found no magnetic order in half, and typically differed by a factor of two in the rest."}, "notes": ["The values leave out spin–orbit coupling.", "The remaining notes are on the crystal's structure and ground state.", "The magnetic orders were compared without spin–orbit coupling, which is strong on W, and can change which is lowest.", "r²SCAN+U can choose the wrong magnetic order, or give one to a crystal that really has none.", "A U can give moments to a compound with one d electron that really has none, as it does the metal SrVO₃, and VO₂, whose ions really pair."], "caution": "Some of these results are doubtful; see the notes after them.", "values": {"log_moment_slope_with_log_volume": null, "hydrostatic_bulk_modulus_GPa": 190}, "structure": {"cell": {"a": 14.059, "b": 3.788, "c": 17.76, "beta": 110.2}, "sites": [["W", "2m", 0.0264, 0, 0.7762], ["W", "2m", 0.0777, 0, 0.5779], ["W", "2m", 0.1238, 0, 0.0871], ["W", "2m", 0.1973, 0, 0.4144], ["W", "2m", 0.2514, 0, 0.7585], ["W", "2m", 0.2842, 0, 0.9533], ["W", "2m", 0.3506, 0, 0.2782], ["W", "2m", 0.3706, 0, 0.6273], ["W", "2m", 0.4971, 0, 0.8588], ["O", "1a", 0, 0, 0], ["O", "2m", 0.0319, 0, 0.1483], ["O", "2m", 0.0801, 0, 0.4643], ["O", "2m", 0.0867, 0, 0.313], ["O", "2m", 0.1029, 0, 0.697], ["O", "2m", 0.1775, 0, 0.8422], ["O", "2m", 0.2057, 0, 0.0158], ["O", "2m", 0.2302, 0, 0.6391], ["O", "2m", 0.2293, 0, 0.1863], ["O", "2m", 0.2853, 0, 0.3592], ["O", "2m", 0.3022, 0, 0.5184], ["O", "2m", 0.3587, 0, 0.8709], ["O", "2m", 0.3873, 0, 0.7456], ["O", "2m", 0.4119, 0, 0.0345], ["O", "2m", 0.415, 0, 0.1932], ["O", "2m", 0.4941, 0, 0.3547], ["O", "2n", 0.0351, 0.5, 0.7778], ["O", "2n", 0.0775, 0.5, 0.5788], ["O", "2n", 0.1256, 0.5, 0.0861], ["O", "2n", 0.191, 0.5, 0.4188], ["O", "2n", 0.2512, 0.5, 0.7595], ["O", "2n", 0.2841, 0.5, 0.9488], ["O", "2n", 0.3538, 0.5, 0.2803], ["O", "2n", 0.3678, 0.5, 0.63], ["O", "2n", 0.4894, 0.5, 0.8614]], "relaxed_in": "r²SCAN+U (U = 3 eV on W)", "starting_structure": "a measured one from the Crystallography Open Database"}, "ground_state": {"method": "r²SCAN+U", "program": "dft", "energy_above_hull_meV_per_atom": 8, "magnetic_order": "antiferromagnetic"}, "notes_on_the_results": {"notes": ["Those differ slightly, which adds to the error of any difference between the runs, and can by itself fail a check.", "With 2% less and more volume (steps of 0.02 in ln V), and the shape and atoms relaxed, in the same magnetic order, the pressure changes by +3.89 and −3.72 GPa, which is a bulk modulus of 190 GPa. Each 1% of volume changes a by 0.36%, b by 0.21% and c by 0.38%, and the angles too.", "The integral of the spin density's size, which is 0.14 μB per atom, changes by −11.12% when squeezed and by +2.49% when stretched. Those make no single slope, as where the spin state changes. The squeezed side alone gives a d ln m/d ln V of 5.56 and the stretched side 1.24, and neither counts as a result.", "Its elastic constants didn't settle whether the structure is mechanically stable, and these results are for it with its symmetry kept.", "The remaining notes are on the crystal's structure and ground state.", "Against the structure on which the magnetic orders were first compared, the lowest one's relaxation shifts atoms by up to 0.12 Å.", "The ground state's Fermi level lies about 1.1 eV above a gap of about 0.5 eV, with 8 electrons between them for every 67 atoms.", "A U works against bonds between atoms of Mo or W, and favours moments in their place. In this crystal, atoms of Mo or W have moments, and their polyhedra share edges or faces. Not all such neighbours really bond. But if these do, their moments, their couplings and the gap may be false, and a form with shorter bonds may be more stable. An oxide may also seem much more stable than it is: of 36 with such moments, the U lowered the energy above the hull in 28, and by over 100 meV per atom in 11.", "The crystal comes out as a metal with its U, which suits insulators: a U favours moments, and an order of charges or orbitals that would open a gap can be missed."]}, "run_times": {"this_property": ["r²SCAN+U relaxation in a fixed cell, 4 runs (67 atoms, 108 k-points, spin-polarised): from 17 min (6 steps) to 21 min (10 steps) on 16 vCPUs (AMD EPYC), summing to 76 min.", "r²SCAN+U relaxation in a fixed cell, 3 runs (67 atoms, 108 k-points, spin-polarised): from 12 min (9 steps) to 44 min (13 steps) on 32 vCPUs, summing to 69 min.", "r²SCAN+U relaxation in a fixed cell, 4 runs (67 atoms, 108 k-points, spin-polarised): from 2.9 h to 4.7 h (both of those: 9 steps) on 16 vCPUs, summing to 14 h.", "Together these used 282 vCPU-hours."]}}